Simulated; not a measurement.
{"formula": "Sr2Mg5Zn12", "space_group": "R-3m", "property": "electric field gradients and quadrupole couplings", "method": {"name": "r²SCAN", "program": "dft", "known_error": "In our tests on 74 crystals, 83 quadrupole couplings of various elements lay typically 10% from the measured ones, and within 25% four times in five, though small ones can be far off."}, "notes": ["The gradients are for atoms at rest. Vzz is the tensor's principal value of largest size. A coupling is the size of eQVzz/h, for the isotope's tabulated quadrupole moment Q (Stone, IAEA, INDC(NDS)-0833, 2021). A site's number counts its element's sites in the structure's order."], "structure": {"cell": {"a": 9.384, "c": 13.978}, "sites": [["Sr", "6c", 0, 0, 0.3445], ["Mg", "6c", 0, 0, 0.0994], ["Mg", "9d", 0.5, 0, 0.5], ["Zn", "18f", 0.2864, 0, 0], ["Zn", "18h", 0.1601, 0.8399, 0.4888]], "relaxed_in": "r²SCAN", "starting_structure": "a calculated one from the Alexandria database"}, "values": {"sites": {"Sr": {"Vzz_1e21_V_per_m2": -0.29, "asymmetry": 0.0, "isotope": "87Sr", "quadrupole_coupling_size_MHz": 2.14, "highest_NQR_line_MHz": 0.357}, "Mg1": {"Vzz_1e21_V_per_m2": null}, "Mg2": {"Vzz_1e21_V_per_m2": -0.61, "asymmetry": 0.78, "isotope": "25Mg", "quadrupole_coupling_size_MHz": 2.93, "highest_NQR_line_MHz": 0.804}, "Zn1": {"Vzz_1e21_V_per_m2": -2.83, "asymmetry": 0.35, "Vzz_axis": "at 35° to its shortest bond (to Zn)", "isotope": "67Zn", "quadrupole_coupling_size_MHz": 8.34, "highest_NQR_line_MHz": 2.45}, "Zn2": {"Vzz_1e21_V_per_m2": 2.41, "asymmetry": 0.37, "Vzz_axis": "at 90° to its shortest bond (to Zn)", "isotope": "67Zn", "quadrupole_coupling_size_MHz": 7.1, "highest_NQR_line_MHz": 2.08}}}, "ground_state": {"method": "r²SCAN", "program": "dft", "energy_above_hull_meV_per_atom": 57, "magnetic_order": "none"}, "notes_on_the_results": {"notes": ["In 10²¹ V/m², Vzz comes out as +0.11 (asymmetry 0.00) at Mg1. That isn't given as a value, since it changes much with the k-points.", "At Sr and Mg2, a coarser mesh of k-points may change the gradient by up to a quarter, or by 0.04 × 10²¹ V/m² where it is small."]}, "run_times": {"this_property": ["r²SCAN single point with electric field gradients, 2 runs (19 atoms): 15 s (9×9×9 k-mesh) and 32 s (7×7×7 k-mesh) on 16 vCPUs."]}}